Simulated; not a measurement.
{"series": "Ions by the loss of X from Ti(O)X2, in the gas", "what_changes": "the ligand X", "about": "These values are gathered from the members' own records, and the series may have further members that aren't given here. A pair of members is compared in the methods that have both. The methods disagree on it if two put it in opposite orders, each by more than any stated margin, and it's otherwise too close to tell if one is within that margin. Signs are counted likewise. A percentage is null where the mean size is within the margin. Agreement between methods doesn't show that they're right.", "quantities": [{"quantity": "the threshold at 0 K of dissociative attachment, with the electron on what is lost, in eV", "methods_and_checks": ["A threshold is the least energy that an electron has to bring for the parts at rest, with no barrier or resonance calculated, and a negative one means that the step gives out energy. Single points in PySCF, in a triple-zeta basis with diffuse functions (quadruple zeta for CCSD(T)), on ωB97X-D3(BJ) structures, with a shared spin–orbit shift and, unless the value is vertical, zero-point energy. A member may never have been made. Each ion has the lowest form that any start reached. Other isomers weren't searched for, and may lie lower. Thresholds of attachment aren't checked against measurements."], "members": [{"member": "e⁻ + Ti(O)H2 → Ti(O)H + H⁻ (X = H)", "ωB97M-V": 1.81, "PBE0-D3(BJ)": 1.93, "r²SCAN-D4": 2.07, "B2GP-PLYP-D3(BJ)": 2.19, "CCSD(T)": 2.11}, {"member": "e⁻ + TiOF2 → TiOF + F⁻ (X = F)", "note": "ωB97M-V is 0.36 eV from CCSD(T) for this value, so the main value is unsure. In r²SCAN-D4, TiOF slid away from the electronic state that it started in.", "ωB97M-V": 2.86, "PBE0-D3(BJ)": 2.97, "r²SCAN-D4": 3.19, "B2GP-PLYP-D3(BJ)": 3.09, "CCSD(T)": 3.21}, {"member": "e⁻ + TiOCl2 → TiOCl + Cl⁻ (X = Cl)", "note": "ωB97M-V is 0.43 eV from CCSD(T) for this value, so the main value is unsure.", "ωB97M-V": 0.82, "PBE0-D3(BJ)": 0.99, "r²SCAN-D4": 1.2, "B2GP-PLYP-D3(BJ)": 1.23, "CCSD(T)": 1.25}, {"member": "e⁻ + TiOBr2 → TiOBr + Br⁻ (X = Br)", "note": "ωB97M-V is 0.42 eV from CCSD(T) for this value, so the main value is unsure.", "ωB97M-V": 0.37, "PBE0-D3(BJ)": 0.55, "r²SCAN-D4": 0.78, "B2GP-PLYP-D3(BJ)": 0.85, "CCSD(T)": 0.79}, {"member": "e⁻ + TiOI2 → TiOI + I⁻ (X = I)", "note": "ωB97M-V is 0.44 eV from CCSD(T) for this value, so the main value is unsure.", "ωB97M-V": -0.21, "PBE0-D3(BJ)": 0.02, "r²SCAN-D4": 0.23, "B2GP-PLYP-D3(BJ)": 0.39, "CCSD(T)": 0.23}, {"member": "e⁻ + TiO(OH)2 → TiO(OH) + OH⁻ (X = OH, hydroxo)", "ωB97M-V": 3.45, "PBE0-D3(BJ)": 3.56, "r²SCAN-D4": 3.71, "B2GP-PLYP-D3(BJ)": 3.68, "CCSD(T)": 3.75}], "agreement": {"margin": 0.05, "all methods": {"on_each_member's_sign": {"agree": 5, "disagree": 1}, "on_each_pair's_order": {"agree": 15, "disagree": 0}}, "PBE0-D3(BJ) against ωB97M-V": {"on_each_member's_sign": {"agree": 5, "disagree": 0, "too_close_to_tell": 1}, "on_each_pair's_order": {"agree": 15, "disagree": 0}, "mean_difference": 0.153, "mean_absolute_difference_as_percent_of_the_mean_size": 9.7, "mean_absolute_difference_in_changes_between_members_as_percent_of_their_mean_size": 3.2}, "r²SCAN-D4 against ωB97M-V": {"on_each_member's_sign": {"agree": 5, "disagree": 1}, "on_each_pair's_order": {"agree": 15, "disagree": 0}, "mean_difference": 0.347, "mean_absolute_difference_as_percent_of_the_mean_size": 21.8, "mean_absolute_difference_in_changes_between_members_as_percent_of_their_mean_size": 5.2}, "B2GP-PLYP-D3(BJ) against ωB97M-V": {"on_each_member's_sign": {"agree": 5, "disagree": 1}, "on_each_pair's_order": {"agree": 15, "disagree": 0}, "mean_difference": 0.388, "mean_absolute_difference_as_percent_of_the_mean_size": 24.5, "mean_absolute_difference_in_changes_between_members_as_percent_of_their_mean_size": 9.8}, "CCSD(T) against ωB97M-V": {"on_each_member's_sign": {"agree": 5, "disagree": 1}, "on_each_pair's_order": {"agree": 15, "disagree": 0}, "mean_difference": 0.373, "mean_absolute_difference_as_percent_of_the_mean_size": 23.5, "mean_absolute_difference_in_changes_between_members_as_percent_of_their_mean_size": 4.3}}}, {"quantity": "the threshold at 0 K of dissociative ionisation, in eV", "methods_and_checks": ["A threshold is the least energy that an electron has to bring for the parts at rest, with no barrier or resonance calculated, and a negative one means that the step gives out energy. Single points in PySCF, in a triple-zeta basis with diffuse functions (quadruple zeta for CCSD(T)), on ωB97X-D3(BJ) structures, with a shared spin–orbit shift and, unless the value is vertical, zero-point energy. A member may never have been made. Each ion has the lowest form that any start reached. Other isomers weren't searched for, and may lie lower. The check that follows covers only the members that are marked as within it. On 16 measured thresholds of dissociative ionisation (of halomethanes, three hydrides and three carbonyls), ωB97M-V is off by a mean of 0.25 eV (2.1%), which passes the limit of 3% that was set beforehand, as do its trends."], "members": [{"member": "e⁻ + Ti(O)H2 → Ti(O)H⁺ + H + 2 e⁻ (X = H)", "ωB97M-V": 10.32, "PBE0-D3(BJ)": 10.24, "r²SCAN-D4": 10.31, "B2GP-PLYP-D3(BJ)": 10.14, "CCSD(T)": 10.31}, {"member": "e⁻ + TiOF2 → TiOF⁺ + F + 2 e⁻ (X = F)", "ωB97M-V": 14.15, "PBE0-D3(BJ)": 14.08, "r²SCAN-D4": 14.18, "B2GP-PLYP-D3(BJ)": 14.05, "CCSD(T)": 14.21}, {"member": "e⁻ + TiOCl2 → TiOCl⁺ + Cl + 2 e⁻ (X = Cl)", "ωB97M-V": 12.58, "PBE0-D3(BJ)": 12.56, "r²SCAN-D4": 12.6, "B2GP-PLYP-D3(BJ)": 12.51, "CCSD(T)": 12.6}, {"member": "e⁻ + TiOBr2 → TiOBr⁺ + Br + 2 e⁻ (X = Br)", "ωB97M-V": 11.76, "PBE0-D3(BJ)": 11.84, "r²SCAN-D4": 11.88, "B2GP-PLYP-D3(BJ)": 11.81, "CCSD(T)": 11.86}, {"member": "e⁻ + TiOI2 → TiOI⁺ + I + 2 e⁻ (X = I)", "note": "The spin–orbit shift, which is only rough for a transition metal's ions, is 0.30 eV for this value.", "ωB97M-V": 10.85, "PBE0-D3(BJ)": 10.94, "r²SCAN-D4": 10.92, "B2GP-PLYP-D3(BJ)": 10.93, "CCSD(T)": 10.9}, {"member": "e⁻ + TiO(OH)2 → TiO(OH)⁺ + OH + 2 e⁻ (X = OH, hydroxo)", "ωB97M-V": 12.38, "PBE0-D3(BJ)": 12.29, "r²SCAN-D4": 12.29, "B2GP-PLYP-D3(BJ)": 12.27, "CCSD(T)": 12.45}], "agreement": {"margin": 0.05, "all methods": {"on_each_member's_sign": {"agree": 6, "disagree": 0}, "on_each_pair's_order": {"agree": 15, "disagree": 0}}, "PBE0-D3(BJ) against ωB97M-V": {"on_each_member's_sign": {"agree": 6, "disagree": 0}, "on_each_pair's_order": {"agree": 15, "disagree": 0}, "mean_difference": -0.015, "mean_absolute_difference_as_percent_of_the_mean_size": 0.6, "mean_absolute_difference_in_changes_between_members_as_percent_of_their_mean_size": 5.7}, "r²SCAN-D4 against ωB97M-V": {"on_each_member's_sign": {"agree": 6, "disagree": 0}, "on_each_pair's_order": {"agree": 15, "disagree": 0}, "mean_difference": 0.0233, "mean_absolute_difference_as_percent_of_the_mean_size": 0.5, "mean_absolute_difference_in_changes_between_members_as_percent_of_their_mean_size": 5.2}, "B2GP-PLYP-D3(BJ) against ωB97M-V": {"on_each_member's_sign": {"agree": 6, "disagree": 0}, "on_each_pair's_order": {"agree": 15, "disagree": 0}, "mean_difference": -0.055, "mean_absolute_difference_as_percent_of_the_mean_size": 0.8, "mean_absolute_difference_in_changes_between_members_as_percent_of_their_mean_size": 7.3}, "CCSD(T) against ωB97M-V": {"on_each_member's_sign": {"agree": 6, "disagree": 0}, "on_each_pair's_order": {"agree": 15, "disagree": 0}, "mean_difference": 0.0483, "mean_absolute_difference_as_percent_of_the_mean_size": 0.4, "mean_absolute_difference_in_changes_between_members_as_percent_of_their_mean_size": 2.8}}}, {"quantity": "the threshold at 0 K of dissociative attachment, with the electron on what remains, in eV", "methods_and_checks": ["A threshold is the least energy that an electron has to bring for the parts at rest, with no barrier or resonance calculated, and a negative one means that the step gives out energy. Single points in PySCF, in a triple-zeta basis with diffuse functions (quadruple zeta for CCSD(T)), on ωB97X-D3(BJ) structures, with a shared spin–orbit shift and, unless the value is vertical, zero-point energy. A member may never have been made. Each ion has the lowest form that any start reached. Other isomers weren't searched for, and may lie lower. Thresholds of attachment aren't checked against measurements."], "members": [{"member": "e⁻ + Ti(O)H2 → Ti(O)H⁻ + H (X = H)", "ωB97M-V": 1.52, "PBE0-D3(BJ)": 1.32, "r²SCAN-D4": 1.45, "B2GP-PLYP-D3(BJ)": 1.63, "CCSD(T)": 1.66}, {"member": "e⁻ + TiOF2 → TiOF⁻ + F (X = F)", "note": "The singlet of TiOF⁻ lies too close to its triplet to be sure of its spin.", "ωB97M-V": 4.89, "PBE0-D3(BJ)": 4.74, "r²SCAN-D4": 4.99, "B2GP-PLYP-D3(BJ)": 5.1, "CCSD(T)": 5.12}, {"member": "e⁻ + TiOCl2 → TiOCl⁻ + Cl (X = Cl)", "ωB97M-V": 2.98, "PBE0-D3(BJ)": 2.95, "r²SCAN-D4": 3.15, "B2GP-PLYP-D3(BJ)": 3.28, "CCSD(T)": 3.23}, {"member": "e⁻ + TiOBr2 → TiOBr⁻ + Br (X = Br)", "ωB97M-V": 2.13, "PBE0-D3(BJ)": 2.22, "r²SCAN-D4": 2.44, "B2GP-PLYP-D3(BJ)": 2.59, "CCSD(T)": 2.47}, {"member": "e⁻ + TiOI2 → TiOI⁻ + I (X = I)", "note": "ωB97M-V is 0.36 eV from CCSD(T) for this value, so the main value is unsure.", "ωB97M-V": 1.19, "PBE0-D3(BJ)": 1.35, "r²SCAN-D4": 1.51, "B2GP-PLYP-D3(BJ)": 1.78, "CCSD(T)": 1.54}, {"member": "e⁻ + TiO(OH)2 → TiO(OH)⁻ + OH (X = OH, hydroxo)", "note": "The singlet of TiO(OH)⁻ lies too close to its triplet to be sure of its spin.", "ωB97M-V": 4.11, "PBE0-D3(BJ)": 3.97, "r²SCAN-D4": 4.1, "B2GP-PLYP-D3(BJ)": 4.34, "CCSD(T)": 4.33}], "agreement": {"margin": 0.05, "all methods": {"on_each_member's_sign": {"agree": 6, "disagree": 0}, "on_each_pair's_order": {"agree": 14, "disagree": 1}}, "PBE0-D3(BJ) against ωB97M-V": {"on_each_member's_sign": {"agree": 6, "disagree": 0}, "on_each_pair's_order": {"agree": 14, "disagree": 0, "too_close_to_tell": 1}, "mean_difference": -0.045, "mean_absolute_difference_as_percent_of_the_mean_size": 4.6, "mean_absolute_difference_in_changes_between_members_as_percent_of_their_mean_size": 9.7}, "r²SCAN-D4 against ωB97M-V": {"on_each_member's_sign": {"agree": 6, "disagree": 0}, "on_each_pair's_order": {"agree": 14, "disagree": 1}, "mean_difference": 0.137, "mean_absolute_difference_as_percent_of_the_mean_size": 5.8, "mean_absolute_difference_in_changes_between_members_as_percent_of_their_mean_size": 11.0}, "B2GP-PLYP-D3(BJ) against ωB97M-V": {"on_each_member's_sign": {"agree": 6, "disagree": 0}, "on_each_pair's_order": {"agree": 14, "disagree": 1}, "mean_difference": 0.317, "mean_absolute_difference_as_percent_of_the_mean_size": 11.3, "mean_absolute_difference_in_changes_between_members_as_percent_of_their_mean_size": 11.9}, "CCSD(T) against ωB97M-V": {"on_each_member's_sign": {"agree": 6, "disagree": 0}, "on_each_pair's_order": {"agree": 15, "disagree": 0}, "mean_difference": 0.255, "mean_absolute_difference_as_percent_of_the_mean_size": 9.1, "mean_absolute_difference_in_changes_between_members_as_percent_of_their_mean_size": 5.3}}}]}